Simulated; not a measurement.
{"formula": "TiPt", "space_group": "Pmma", "property": "surface energy and work function", "of": {"face": "(0 0 1)", "termination": "Ti, with Pt at 0.55 Å beneath it as cut"}, "method": {"name": "r²SCAN on a slab", "program": "dft", "known_error": "In our r²SCAN tests on four faces of Fe and Ni, work functions were 0.25 to 1.0 eV too low, and Fe's mean surface energy matched measurement; other magnets' are untested."}, "notes": ["The slab was started in the crystal's magnetic order, and no other was tried at the face.", "The surface stress is rough: in our test on one face of a metal, it went from 0.8 to 1.9 N/m with the mesh and the thickness.", "The moments are sizes, for each element's outermost atoms, however deep those lie. Each is within a sphere whose radius is about 0.4 of its atom's shortest bond, so a change in that bond at the face changes the value by that alone.", "The cut breaks 31.4 Ti–Pt (2.85 Å) and 15.7 Ti–Ti (3.00 Å) bonds per nm², for the two new faces together.", "The slab is bare and stoichiometric. A learned potential (PET-OMat) chose its cut and starting positions, from which r²SCAN relaxed it. A reconstruction may have been missed, and no other thickness was tried.", "The values leave out spin–orbit coupling.", "The remaining notes are on the crystal's structure and ground state.", "A real form can lie above another if it is made at high pressure or temperature. DFT can also misrank two forms, as r²SCAN puts rutile above anatase, and hcp Co above bcc."], "caution": "The crystal's structure or ground state is in some doubt; see the notes after the results.", "values": {"surface_energy_J_per_m2": 1.88, "work_function_eV": 3.88, "tensile_surface_stress_averaged_over_directions_N_per_m": 1.5, "outer_atoms_move_out_from_slab_middle_A": {"Ti": -0.1}, "moment_within_spheres_of_topmost_atoms_μB": {"Ti": 0.45}, "their_moment_within_spheres_in_the_crystal_μB": {"Ti": 0.33}}, "structure": {"cell": {"a": 4.594, "b": 2.774, "c": 4.854}, "sites": [["Ti", "2e", 0.25, 0, 0.1992], ["Pt", "2f", 0.25, 0.5, 0.687]], "relaxed_in": "r²SCAN", "starting_structure": "a calculated one from the Materials Project", "slab": {"atoms": 16, "thickness_A": 19.4, "surface_cell": {"a": 2.77, "b": 4.59, "gamma": 90.0}}}, "ground_state": {"method": "r²SCAN", "program": "dft", "energy_above_hull_meV_per_atom": 7, "magnetic_order": "antiferromagnetic", "kind_of_order_is_decided_in_this_method": false}, "notes_on_the_results": {"notes": ["Another cut of this face gives 1.89 J/m².", "The remaining notes are on the crystal's structure and ground state.", "The crystal lies 7 meV per atom above another structure of this formula, one built by analogy in space group P2_1/m.", "The magnetic order is undecided, since the lowest states are too close to rank with confidence. DFT often gives a metal weak moments that the real one lacks, so this one's may not be real."]}, "run_times": {"this_property": ["The learned potential PET-OMat, first guess at the structure, which DFT may not use (8 atoms): 9 s on 4 vCPUs (Intel Xeon).", "The learned potential PET-OMat, screening and relaxations of candidate slabs, 3 runs (at most 96 atoms): from 29 s (1 face) to 73 s (12 faces) on 16 vCPUs, summing to 2.3 min.", "r²SCAN relaxation in a fixed cell, 3 runs (spin-polarised, cell with vacuum): from 2.9 min (16 atoms, 104 k-points, 3 steps) to 3.8 min (32 atoms, 39 k-points, 5 steps) on 16 vCPUs, summing to 9.7 min.", "r²SCAN relaxation in a fixed cell (24 atoms, 52 k-points, spin-polarised, cell with vacuum, 7 steps): 7.7 min on 32 vCPUs (AMD EPYC).", "r²SCAN single point, 6 runs (spin-polarised): from 30 s (8 atoms, 1,680 k-points) to 3.9 min (16 atoms, 240 k-points, cell with vacuum) on 16 vCPUs (AMD EPYC), summing to 10 min.", "r²SCAN single point (32 atoms, 100 k-points, spin-polarised, cell with vacuum): 39 min on 32 vCPUs (Intel Xeon).", "r²SCAN relaxation in a fixed cell, with its SCF unconverged (24 atoms, 52 k-points, spin-polarised, cell with vacuum, 2 steps): 6.0 min on 16 vCPUs (AMD EPYC).", "r²SCAN single point, with its SCF unconverged (32 atoms, 100 k-points, spin-polarised, cell with vacuum): 14 min on 16 vCPUs (AMD EPYC).", "Together these used 36 vCPU-hours.", "These runs were for 4 cuts of its faces together."]}}